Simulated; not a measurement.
{"formula": "Nb2MnFe3", "space_group": "R-3m", "property": "electric field gradients and quadrupole couplings", "method": {"name": "r²SCAN", "program": "dft", "known_error": "In our tests on 74 crystals, none a known magnet or with a U, 83 quadrupole couplings lay typically 10% from the measured ones, but small ones can be far off, and in four salts with nearly degenerate d orbitals Fe's Mössbauer splittings were mostly 1.6 to 3 times too large."}, "notes": ["The gradients are for atoms at rest. Vzz is the tensor's principal value of largest size. A coupling is the size of eQVzz/h, for the isotope's tabulated quadrupole moment Q (Stone, IAEA, INDC(NDS)-0833, 2021).", "The remaining notes are on the crystal's structure and ground state.", "r²SCAN puts the magnetic metals Cr, Fe and Co too low in energy beside many of their compounds, so one that has been made can seem unstable, most of all where that element is among its competing phases.", "A non-collinear magnetic order, of which none was calculated, may be lower.", "r²SCAN can give a metal moments that are too large, or that the real one lacks, and can choose the wrong order."], "caution": "Some of these results are doubtful; see the notes after them.", "values": {"sites": {"Nb": {"Vzz_1e21_V_per_m2": 0.5, "asymmetry": 0.0, "Vzz_axis": "along c (towards a neighbouring Nb)", "isotope": "93Nb", "quadrupole_coupling_size_MHz": 3.83, "highest_NQR_line_MHz": 0.639}, "Mn": {"Vzz_1e21_V_per_m2": -1.86, "asymmetry": 0.0, "isotope": "55Mn", "quadrupole_coupling_size_MHz": 14.8, "highest_NQR_line_MHz": 4.45}, "Fe": {"Vzz_1e21_V_per_m2": -3.44, "asymmetry": 0.26}}}, "structure": {"cell": {"a": 4.856, "c": 12.105}, "sites": [["Nb", "6c", 0, 0, 0.3731], ["Mn", "3a", 0, 0, 0], ["Fe", "9d", 0.5, 0, 0.5]], "relaxed_in": "r²SCAN", "starting_structure": "a calculated one from the Alexandria database"}, "ground_state": {"method": "r²SCAN", "program": "dft", "energy_above_hull_meV_per_atom": 44, "magnetic_order": "antiferromagnetic"}, "notes_on_the_results": {"notes": ["By Löwdin's projections, Nb's d orbitals hold 4.45 electrons, and dxy + dx²−y² − (dxz + dyz)/2 − dz² is −0.01, with z along the axis of Vzz. These counts move charge from anions to cations, so they compare only between sites with like neighbours, and to about 0.03 electron. A positive imbalance makes Vzz more positive, but uneven p orbitals, which aren't counted, often outweigh it.", "At Mn and Fe, a coarser mesh of k-points may change the gradient by up to a quarter, or by 0.04 × 10²¹ V/m² where it is small.", "The gradients are those of the magnetic state, whose order, uneven filling of the orbitals or slight distortion can give a site a gradient or an asymmetry that the structure's symmetry forbids. Where it makes a site's atoms differ, the largest is given. Vzz runs from −0.37 to +0.50 at Nb. An NQR line leaves out the hyperfine field of that order, which would split it.", "The remaining notes are on the crystal's structure and ground state.", "Another structure of this formula, one from OQMD in space group P6_3/mmc, lies 9 meV per atom below the crystal.", "In its magnetic order, a distortion shifts atoms by up to 0.06 Å, which is averaged out in the structure that is given."]}, "run_times": {"this_property": ["r²SCAN single point with electric field gradients, 2 runs (12 atoms, spin-polarised): 60 s (500 k-points) and 62 s (1,323 k-points) on 16 vCPUs.", "r²SCAN single point (12 atoms, 500 k-points, spin-polarised): 40 s on 16 vCPUs (AMD EPYC).", "Together these used 43 vCPU-minutes."]}}